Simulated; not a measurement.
{"formula": "MgCrNi6", "space_group": "P4/mmm", "property": "plasma frequency and Fermi velocity", "method": {"name": "r²SCAN", "program": "The DFT code and BoltzTraP2 26.3.1", "known_error": "In our tests on 28 metals, its plasma frequencies missed the measured ones by 13% in the median and were mostly too high, most of all in the magnets Fe and FeSn, at 1.7 and 2.6 times the measured."}, "notes": ["BoltzTraP2 interpolated the bands from 500 irreducible k-points. The sums over the Fermi surface are at 300 K, without spin–orbit coupling. The plasma frequency is Drude's, unscreened. All electrons are taken to have one mean free path λ, which isn't calculated. Correlations that make electrons heavier are left out.", "These are the figures of the magnetic order that is given, and can change much with that order.", "The remaining notes are on the crystal's structure and ground state.", "r²SCAN puts the magnetic metals Cr, Fe and Co too low in energy beside many of their compounds, so one that has been made can seem unstable, most of all where that element is among its competing phases.", "r²SCAN can give a metal moments that are too large, or that the real one lacks, and can choose the wrong order."], "values": {"plasma_frequency_eV": 3.15, "rms_fermi_velocity_1e5_m_per_s": 2.05, "resistivity_times_mean_free_path_1e-16_ohm_m2": 14.0, "lowest_plasma_frequency_eV": 2.2, "highest_plasma_frequency_eV": 3.53, "resistivity_times_mean_free_path_along_best_axis_1e-16_ohm_m2": 11.4, "resistivity_times_mean_free_path_along_worst_axis_1e-16_ohm_m2": 26.2, "spin_polarisation_of_current_percent": 0}, "structure": {"cell": {"a": 3.558, "c": 7.124}, "sites": [["Mg", "1a", 0, 0, 0], ["Cr", "1b", 0, 0, 0.5], ["Ni", "1c", 0.5, 0.5, 0], ["Ni", "1d", 0.5, 0.5, 0.5], ["Ni", "4i", 0, 0.5, 0.259]], "relaxed_in": "r²SCAN", "starting_structure": "a calculated one, made by putting other elements into a structure from the Materials Project or the Crystallography Open Database and relaxing it with the learned potential PET-OMat"}, "ground_state": {"method": "r²SCAN", "program": "dft", "energy_above_hull_meV_per_atom": 48, "magnetic_order": "ferrimagnetic"}, "notes_on_the_results": {"notes": ["The plasma frequency is 3.53 eV in the ab plane and 2.20 along c, with a root mean square of 3.15.", "The resistivity times λ is 11.4 × 10⁻¹⁶ Ω m² in the ab plane and 26.2 along c, with a harmonic mean of 14.0.", "The mean plasma frequency is 2.23 eV for the majority spin and 2.23 eV for the minority spin, which add in squares. In these sums the two spins have 0.97 and 0.05 states per eV and atom, with root-mean-square velocities of 1.49 and 6.67 × 10⁵ m/s. With one relaxation time, the current's spin polarisation is 0%."]}, "run_times": {"this_property": ["r²SCAN single point with band energies, 5 runs (8 atoms, 968 k-points, spin-polarised): from 15 s (bands at 90 k-points) to 24 s (bands at 320 k-points) on 16 vCPUs (AMD EPYC), summing to 99 s.", "BoltzTraP2, band interpolation and Boltzmann transport, 3 runs (8 atoms, 19 bands): from 12 s (90 irreducible k-points) to 15 s (216 irreducible k-points) on 4 vCPUs (AMD EPYC), summing to 39 s.", "Together these used 29 vCPU-minutes."]}}